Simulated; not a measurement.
{"formula": "BaPdAuBi2", "space_group": "P2_1/m", "property": "optical response and colour of a metal", "method": {"name": "r²SCAN+rVV10", "program": "dft", "known_error": "In our tests on 21 metals, its reflectance near 633 nm missed the measured one by 4 percentage points in the median, but by 19 to 28 in copper, TiN and AuAl₂, and in an earlier test by 38 in VN."}, "notes": ["The spectrum is that of independent particles, without local fields or spin–orbit coupling. The free electrons' damping isn't calculated, but taken as 0.1 eV. The transitions between bands are smeared by 0.1 eV, and their lifetimes, which would smooth peaks and dips, are left out.", "A reflectance is a flat surface's at normal incidence, and the colour is that of its mirror reflection in daylight. They and ε are means over polarisations. The film is free-standing and has that mean ε, and the sunlight is AM1.5G. The sphere is far smaller than the wavelength, and a value for a range is a mean over photon energy.", "r²SCAN+rVV10 puts the filled d bands of Au too high, so any transitions from them begin too low, in a true metal by some tenths of an eV.", "The lowest plasmon is taken as the first energy at which ε₁ rises through zero with an ε₂ under 2, or under 5 if that zero is sharp. The strongest peak of energy loss can lie far higher. Over 8 eV ε₁ often grazes zero, so the plasmon can be many eV wide, and another zero could have counted. Its energy hasn't been tested against measurement."], "structure": {"cell": {"a": 4.949, "b": 4.832, "c": 11.431, "beta": 91.31}, "sites": [["Ba", "2e", 0.2332, 0.25, 0.2371], ["Pd", "2e", 0.8166, 0.25, 0.0025], ["Au", "2e", 0.2538, 0.25, 0.6458], ["Bi", "2e", 0.2989, 0.25, 0.8901], ["Bi", "2e", 0.7487, 0.25, 0.5019]], "relaxed_in": "r²SCAN+rVV10", "starting_structure": "a calculated one, made by putting other elements into a structure from the Materials Project or the Crystallography Open Database and relaxing it with the learned potential PET-OMat"}, "values": {"unscreened_plasma_energy_of_free_electrons_eV": 3.64, "least_unscreened_plasma_energy_over_polarisations_eV": 2.67, "polarisation_of_plasmon_and_onset": "in the direction in which the crystal conducts best", "lowest_plasmon_eV": 10.79, "interband_onset_eV": null, "reflectance_percent": {"450 nm": 47, "550 nm": 46, "633 nm": 45, "650 nm": 45}, "permittivity_at_633_nm": {"ε1": 2.3, "ε2": 13}, "interband_ε2": {"0.5 eV": 74, "0.75 eV": 38, "1 eV": 21, "1.25 eV": 15, "1.5 eV": 12, "2 eV": 13, "3 eV": 9.4, "5 eV": 7.6}, "colour_CIELAB": {"L*": 74, "a*": -1, "b*": 0, "C*": 1}, "sunlight_absorbed_by_an_opaque_piece_percent": 45, "daylight_through_a_10_nm_film_percent": 31, "width_of_hyperbolic_range_eV": 0.0, "absorption_of_a_small_sphere_in_water_um2_per_um3": {"400 to 700 nm": 20, "700 to 1350 nm": 8.4}, "mean_interband_ε2_from_800_to_2500_nm": 28}, "ground_state": {"method": "r²SCAN+rVV10", "program": "dft", "energy_above_hull_meV_per_atom": 39, "magnetic_order": "none"}, "notes_on_the_results": {"notes": ["The free electrons' plasma energy is 3.64 eV (4.2 along b, 3.9 nearly perpendicular to the bc plane and 2.7 at 3° from c). The plasmon is given for light polarised in the direction in which the crystal conducts best. That polarisation's ε₁ first rises through zero at 2.09 eV, but with an ε₂ of 11 that is too damped to count as a plasmon. The lowest zero that is sharp, or has little loss, is the plasmon at 10.79 eV.", "For light polarised in the direction in which the crystal conducts best, the ε₂ of the transitions between bands is already over 1 at 0.3 eV, the lowest energy that is looked at, so no onset is given. A clear window, in which it stays under 1 just above the plasmon, is looked for only where the plasmon lies under 5 eV.", "At 633 nm, by axis, ε is −0.13 + 11i along b, 0.13 + 12i at 6° from a and 7.0 + 17i nearly perpendicular to the ab plane.", "The absorption of a small sphere of it in water has no strong, clear peak between 0.5 and 5 eV, but rises to 62 μm² per μm³ by 5 eV. The sphere's plasmon needs ε₁ near −3.5 and a small ε₂.", "From 3.63 eV to 4.48 eV, ε₁ is negative for one polarisation and positive for another, and that is the widest of several such stretches. But to count as hyperbolic it has to be larger in size than ε₂ in both, and no such range is 0.05 eV wide. Within that stretch it comes nearest at 4.12 eV, where ε is −1.1 + 8.3i along a and 1.6 + 12i perpendicular to the ab plane."]}, "run_times": {"this_property": ["r²SCAN+rVV10 single point with independent-particle optics (10 atoms, 240 k-points, 120-point k-mesh for the optics, 173 bands, k·p interpolation between the k-points): 64 s on 16 vCPUs (AMD EPYC)."]}}